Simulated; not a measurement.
{"material": "amorphous Hf₆₀Y₄₀ oxide", "family": "amorphous high-κ oxides", "design": {"base": "Hf", "second": "Y", "second_percent": 40, "third": null, "third_percent": 0, "fourth": null, "fourth_percent": 0, "nitrogen": 0}, "nominal_atomic_percent": {"Hf": 21.43, "O": 64.29, "Y": 14.29}, "method": "One cell of this glass, which learned potentials quenched from the melt and DFT then relaxed. One cell's values scatter about the glass's. Springs kept the hot anions from pairing. So fast a quench leaves more disorder than a real glass has, and the composition may really crystallise or unmix. VASP then calculated the cells in r²SCAN+rVV10 at one k-point, without spin. A cell counts as relaxed if no force is over 0.15 eV/Å. A learned potential proposes how the ions follow a strain or a field, and directions in which it slides are pinned. That can leave one cell's modulus a fifth too high. The moduli are Voigt's averages, an upper bound. Neighbours are counted within 1.32 times the cation's usual distance to its three nearest anions, and their means are over the cations. The mean bond length averages each kind of bond's median. The formation energy is from the elements' crystals and molecules, whose runs had their own cutoff and k-meshes, with no correction. The electrons' responses are plain r²SCAN's. The spectrum is of independent electrons on a finer mesh, with the empty bands raised by HSE06's shift. Tauc's line is fitted where α is 30,000 to 200,000 per cm, and no gap is given where it ends well below the cells' lowest transitions. The index is at 633 nm, from ε∞ in a finite field, with that spectrum's dispersion.", "check_against_measurements": {"summary": "Against measurements on dense films and bulk glasses of oxides and oxynitrides, this method's mean error, and its root-mean-square error in a change, were: density 1% low and 5% (45 cases); Young's modulus 18% low and 21% (29 cases); index 1% high and 3% (34 cases); dielectric constant κ 3% low and 37% (76 cases); Tauc gap 13% low and 23% (31 cases, and 1 with no value). Over amorphous materials of all sorts, they were 1% high and 2% for 50 bond lengths, and 1% high and 13% for 53 coordination numbers. No formation energy or thermal conductivity was compared.", "properties": {"density": {"bar": "met", "least_change_taken_as_resolved": "12%"}, "Young's modulus": {"bar": "missed, with an error in a change of 21% (23% among films), against a bar of 11% and 64% for predicting no change", "least_change_taken_as_resolved": "26%"}, "refractive index": {"bar": "missed, with an error in a change of 4.1% among films, against a bar of 3.5% and 19% for predicting no change", "least_change_taken_as_resolved": "7%"}, "dielectric constant κ": {"bar": "missed, with an error in a change of 37% (45% among films), against a bar of 15% and 90% for predicting no change", "least_change_taken_as_resolved": "57%"}, "Tauc gap": {"bar": "missed, with an error in a change of 23%, against a bar of 9% and 39% for predicting no change", "least_change_taken_as_resolved": "26%"}, "mean bond length": {"bar": "missed, with an error in a change of 2.7% among films, against a bar of 2% and 22% for predicting no change", "least_change_taken_as_resolved": "4%"}, "mean coordination number": {"bar": "missed, with an error in a change of 13% (15% among films), against a bar of 10% and 69% for predicting no change", "least_change_taken_as_resolved": "17%"}}}, "atoms_in_the_cell": {"Hf": 21, "O": 63, "Y": 14}, "density_g_per_cm3": 7.883, "youngs_modulus_gpa": 115.337, "mean_coordination": 6.314, "mean_bond_length_angstrom": 2.185, "formation_energy_ev_per_atom": -3.8, "static_dielectric_constant": 23.182, "refractive_index": 2.053, "tauc_gap_ev": 5.611, "bulk_modulus_gpa": 127.349, "shear_modulus_gpa": 42.747, "electronic_dielectric_constant": 4.096, "hse06_gap_between_levels_at_gamma_ev": 5.628, "failures": [], "structure_from_the_learned_potential": {"cubic_cell_side_angstrom": 10.856, "positions_angstrom": {"Hf": [[5.267, 2.09, 1.806], [0.582, 6.38, 8.767], [0.492, 8.667, 5.973], [7.179, 10.18, 2.097], [1.866, 7.995, 2.755], [5.336, 3.8, 4.371], [7.401, 2.997, 6.836], [8.653, 8.354, 4.315], [2.529, 1.208, 0.093], [5.482, 7.605, 4.87], [4.703, 2.971, 8.967], [8.416, 2.643, 2.921], [10.85, 3.161, 8.251], [2.108, 3.242, 3.17], [4.842, 6.725, 8.375], [2.59, 8.635, 10.037], [2.866, 2.319, 6.237], [4.892, 8.203, 1.667], [3.553, 9.772, 6.996], [10.752, 5.617, 2.942], [5.528, 10.256, 9.971]], "O": [[9.234, 3.55, 9.63], [6.7, 7.267, 8.714], [3.952, 3.815, 2.529], [0.809, 4.66, 9.714], [0.742, 4.394, 4.318], [1.695, 9.902, 2.695], [5.443, 3.064, 6.287], [7.74, 10.113, 4.116], [6.697, 2.585, 8.744], [9.65, 7.524, 6.02], [4.093, 0.907, 9.516], [1.056, 1.893, 6.944], [3.277, 3.966, 5.017], [7.51, 3.47, 4.668], [6.336, 0.835, 0.402], [7.217, 8.063, 5.784], [10.37, 9.544, 4.392], [0.379, 4.983, 7.142], [4.885, 1.803, 3.898], [5.288, 4.94, 9.262], [3.563, 1.054, 1.79], [5.298, 6.308, 1.138], [0.998, 2.007, 9.814], [3.148, 3.497, 7.854], [9.478, 6.827, 8.841], [1.205, 2.038, 1.703], [8.983, 6.311, 3.781], [3.837, 7.919, 3.495], [2.874, 7.433, 1.116], [4.305, 6.789, 6.437], [4.062, 3.065, 0.031], [6.747, 7.919, 3.047], [7.665, 4.99, 7.209], [4.007, 9.489, 0.327], [2.107, 1.624, 4.395], [9.496, 3.174, 6.572], [9.732, 1.368, 8.333], [4.04, 0.778, 6.614], [5.269, 10.045, 2.757], [2.235, 9.623, 5.504], [7.771, 1.075, 6.321], [9.085, 9.43, 1.961], [6.555, 3.673, 2.226], [6.929, 10.381, 8.636], [0.693, 7.943, 10.056], [0.157, 7.306, 1.901], [5.759, 5.719, 4.201], [1.41, 4.745, 1.759], [3.068, 6.642, 9.466], [9.231, 9.817, 9.844], [9.819, 1.599, 3.863], [1.485, 7.323, 7.181], [9.456, 4.254, 2.175], [4.932, 9.511, 5.489], [6.504, 9.014, 0.519], [7.0, 1.237, 2.788], [1.511, 10.373, 0.028], [10.251, 9.865, 7.123], [4.42, 8.807, 8.666], [9.223, 1.647, 1.12], [2.059, 9.743, 8.344], [8.308, 6.27, 0.492], [1.128, 7.0, 4.384]], "Y": [[8.234, 8.673, 7.904], [9.938, 1.0, 6.003], [0.208, 10.673, 9.06], [3.384, 10.743, 3.749], [9.551, 8.04, 0.262], [2.111, 5.662, 5.851], [3.482, 5.247, 0.553], [10.651, 0.164, 2.441], [6.228, 0.423, 5.055], [9.3, 5.31, 5.909], [8.211, 1.286, 9.861], [7.758, 5.371, 9.413], [7.197, 5.81, 2.265], [10.733, 3.395, 0.489]]}}, "structure_relaxed_by_dft": {"cubic_cell_side_angstrom": 10.812, "positions_angstrom": {"Hf": [[5.338, 1.968, 1.903], [0.531, 6.365, 8.746], [0.649, 8.749, 6.273], [7.183, 9.988, 2.273], [1.853, 7.936, 2.707], [5.374, 3.812, 4.422], [7.457, 2.979, 6.91], [8.876, 8.346, 4.354], [2.573, 1.37, 10.768], [5.459, 7.589, 4.861], [4.605, 2.984, 8.528], [8.434, 2.639, 2.985], [10.739, 3.121, 8.184], [2.186, 3.232, 2.998], [4.712, 6.699, 8.261], [2.584, 8.621, 10.003], [2.607, 2.283, 6.016], [4.904, 8.082, 1.647], [3.58, 10.035, 7.146], [10.788, 5.593, 3.012], [5.602, 10.166, 9.943]], "O": [[9.175, 3.603, 9.537], [6.556, 7.223, 8.688], [3.988, 3.731, 2.244], [0.831, 4.685, 9.708], [0.782, 4.274, 4.328], [1.558, 9.835, 2.593], [5.483, 3.299, 6.403], [7.648, 9.914, 4.33], [6.606, 2.554, 8.737], [9.797, 7.468, 6.078], [4.069, 0.731, 9.156], [0.945, 1.692, 6.902], [3.287, 3.896, 4.802], [7.519, 3.569, 4.713], [6.242, 0.865, 0.369], [7.28, 7.705, 5.704], [10.438, 9.599, 4.697], [0.267, 4.961, 7.156], [4.877, 1.843, 3.919], [5.151, 4.89, 9.076], [3.529, 1.116, 1.697], [5.322, 6.234, 1.024], [0.915, 2.013, 9.706], [2.933, 3.64, 7.493], [9.364, 6.892, 8.901], [1.183, 2.072, 1.532], [8.999, 6.336, 3.78], [3.812, 8.057, 3.474], [2.88, 7.378, 1.079], [4.291, 6.615, 6.321], [3.741, 3.054, 10.382], [6.585, 7.899, 2.997], [7.729, 4.976, 7.287], [4.1, 9.39, 0.32], [2.026, 1.593, 4.201], [9.484, 3.107, 6.456], [9.549, 1.367, 8.294], [4.056, 1.044, 6.478], [5.249, 10.135, 2.823], [2.334, 9.73, 5.569], [7.654, 1.081, 6.274], [9.07, 9.146, 2.324], [6.568, 3.597, 2.274], [7.2, 10.161, 8.81], [0.64, 7.994, 10.006], [0.158, 7.236, 1.856], [5.63, 5.722, 4.069], [1.432, 4.75, 1.754], [2.992, 6.621, 9.395], [9.565, 10.322, 10.738], [9.783, 1.433, 3.757], [1.556, 7.179, 7.184], [9.44, 4.28, 2.276], [5.014, 9.407, 5.821], [6.582, 8.974, 0.589], [7.072, 1.138, 2.859], [1.708, 10.385, 10.699], [10.056, 9.737, 7.332], [4.351, 8.8, 8.635], [9.115, 1.905, 1.138], [1.876, 9.579, 8.142], [8.298, 6.231, 0.54], [1.209, 6.894, 4.322]], "Y": [[8.142, 8.384, 7.672], [9.807, 0.84, 5.917], [0.165, 10.693, 9.101], [3.254, 10.663, 3.629], [9.496, 8.04, 0.341], [2.123, 5.52, 5.869], [3.471, 5.17, 0.392], [10.57, 0.235, 2.022], [6.113, 0.387, 5.065], [9.234, 5.281, 5.857], [8.176, 1.352, 9.963], [7.613, 5.379, 9.445], [7.206, 5.763, 2.314], [10.63, 3.518, 0.477]]}}, "run_times": ["melt and quench on the learned potential PET-MAD-S 1.6 (with VASP's single points, to correct its pressure), 6 runs (98 atoms): 9,287 to 13,028 s each on 4 vCPUs (AMD EPYC).", "r²SCAN+rVV10 relaxation in VASP, 6 runs (98 atoms): 363 to 1,886 s each on 16 vCPUs (AMD EPYC).", "r²SCAN response to a field in VASP, 4 runs (98 atoms): 1,903 to 3,560 s each on 16 vCPUs (AMD EPYC).", "r²SCAN+rVV10 force constants in VASP, 4 runs (98 atoms): 875 to 1,167 s each on 16 vCPUs (AMD EPYC).", "r²SCAN+rVV10 elastic constants in VASP, 4 runs (98 atoms): 1,162 to 1,519 s each on 16 vCPUs (AMD EPYC).", "HSE06 levels in VASP, 4 runs (98 atoms): 261 to 388 s each on 16 vCPUs (AMD EPYC).", "r²SCAN optical spectrum in VASP, 4 runs (98 atoms): 696 to 901 s each on 16 vCPUs (AMD EPYC, Intel Xeon).", "r²SCAN+rVV10 elastic constants in VASP, with no result, 2 runs: 1,074 to 1,345 s each on 16 vCPUs (AMD EPYC)."]}